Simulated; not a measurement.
{"formula": "MgCr2O4", "space_group": "Cmcm", "property": "the elastic constants, and the bulk, shear and Young's moduli, in a hybrid", "method": {"name": "small strains in a hybrid, starting from the crystal as relaxed in r²SCANh", "program": "dft", "run_in": "r²SCANh", "as_run": ["The DFT code strained the relaxed crystal in r²SCANh. Its stresses aren't corrected for its coarse k-mesh, since we make no such correction for a magnetic insulator."], "in_general": "The crystal is strained slightly along each independent direction, in the hybrid that relaxed it and its own magnetic order. Each cell's atoms are relaxed on a coarse k-mesh, and r²SCAN's change of stress on a fine one corrects for that, except in a magnetic or correlated insulator, or where a strain nearly closes r²SCAN's gap. The moduli are Hill's means at 0 K. The DFT code relaxes the crystal and each strained cell's atoms, and gives the stresses. Our own scripts combine them and fit the constants."}, "notes": ["The DFT code strained the relaxed crystal in r²SCANh. Its stresses aren't corrected for its coarse k-mesh, since we make no such correction for a magnetic insulator."], "values": {"bulk_modulus_in_GPa": 210, "shear_modulus_in_GPa": 110, "Young's_modulus_in_GPa": 281}, "structure": {"cell": {"a": 2.84, "b": 9.468, "c": 9.65}, "sites": [["Mg", "4c", 0, 0.1126, 0.25], ["Cr", "8f", 0, 0.3676, 0.0713], ["O", "4a", 0, 0, 0], ["O", "4c", 0, 0.4617, 0.25], ["O", "8f", 0, 0.2713, 0.614]], "relaxed_in": "r²SCANh", "starting_structure": "a calculated one from the Materials Project"}, "notes_on_the_results": {"notes": ["Elastic constants in GPa (atoms relaxed under strains of about 1%, x along a and y in the plane of a and b, averaged over magnetic domains): C₁₁ = 419, C₁₂ = 121, C₁₃ = 76.7, C₂₂ = 392, C₂₃ = 145, C₃₃ = 397, C₄₄ = 139, C₅₅ = 46.4, C₆₆ = 131.", "A polycrystal, by Hill's mean: bulk modulus 210 GPa, shear modulus 110 GPa, Young's modulus 281 GPa, Poisson's ratio 0.28."]}, "run_times": {"this_calculation": ["r²SCANh relaxation in a fixed cell for the elastic constants, 9 runs (28 atoms, 24 k-points, spin-polarised): from 31 s (2 steps) to 78 s (5 steps) on 16 vCPUs, summing to 7.0 min."]}}